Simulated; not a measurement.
{"formula": "GeF2", "space_group": "P2_12_12_1", "property": "Bader charges", "method": {"name": "r²SCAN+rVV10, with Bader's analysis of the density", "program": "our DFT code", "known_error": "In our tests on over 100 crystals, our DFT code's and VASP's mean charges of an element differed by 0.01 e in the median, and by about 0.3 e at most, in perchlorates, where our DFT code's match a calculation with all the electrons."}, "notes": ["A Bader charge is not an oxidation state: in a salt it's usually smaller, and in an alloy it also counts how the atoms share the space.", "Our own script averages the atoms' charges, and gives any maximum of the density on a bond between two like atoms of a non-metal or metalloid to those atoms.", "The remaining notes are on the crystal's structure and ground state.", "The gap of a halide in r²SCAN+rVV10 is typically 25 to 35% too narrow, by our tests."], "structure": {"cell": {"a": 4.457, "b": 5.118, "c": 8.019}, "sites": [["Ge", "4a", 0.2479, 0.0052, 0.1271], ["F", "4a", 0.0398, 0.5885, 0.5276], ["F", "4a", 0.069, 0.2337, 0.2841]], "relaxed_in": "r²SCAN+rVV10", "starting_structure": "a measured one from the Crystallography Open Database"}, "values": {"mean_charges_e": {"Ge": 1.54, "F": -0.77}, "mean_basin_volumes_Å3": {"Ge": 17.4, "F": 14.2}}, "ground_state": {"method": "r²SCAN+rVV10", "program": "our DFT code", "energy_above_hull_meV_per_atom": 21, "magnetic_order": "none"}, "notes_on_the_results": {"notes": ["The remaining notes are on the crystal's structure and ground state.", "Its volume ends 9% smaller than in the measured structure from which it began. The calculation leaves out thermal and zero-point expansion."]}, "run_times": {"this_property": ["Our DFT code, r²SCAN+rVV10 single point with Bader charges (12 atoms, 224 k-points): 14 s on 4 vCPUs (AMD EPYC)."]}}